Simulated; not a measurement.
{"formula": "Sr2ZnF6", "space_group": "P2_1/c", "property": "spin–orbit splittings at the band edges", "method": {"name": "r²SCAN with spin–orbit coupling", "program": "dft", "known_error": "In our tests on 11 semiconductors with no atom heavier than tellurium, r²SCAN's split-off energies were typically 5% under the measured ones (in Carrier and Wei, arXiv:cond-mat/0403409), while its gaps are usually too narrow, and its spin splittings have had only one test against measurement (Sakano et al., arXiv:1205.3005)."}, "notes": ["The bands, and so the gap, were made self-consistent with spin–orbit coupling, with no atom moved.", "The crystal has an inversion, which with time reversal keeps every level twofold, so no band's spins are split.", "The remaining notes are on the crystal's structure and ground state.", "The gap of a halide in r²SCAN is typically 25 to 35% too narrow, by our tests."], "values": {"r²SCAN_gap_without_the_coupling_eV": 6.12, "r²SCAN_gap_with_the_coupling_eV": 6.11, "valence_top_at": "Γ", "conduction_bottom_at": "Γ", "valence_spin_splitting_meV": 0, "valence_spin_splitting_coefficient_α_eV_Å": 0, "conduction_spin_splitting_meV": 0, "conduction_spin_splitting_coefficient_α_eV_Å": 0}, "structure": {"cell": {"a": 5.382, "b": 6.508, "c": 9, "beta": 122.34}, "sites": [["Sr", "4e", 0.281, 0.1032, 0.7403], ["Zn", "2a", 0, 0, 0], ["F", "4e", 0.128, 0.0445, 0.2481], ["F", "4e", 0.2017, 0.7148, 0.0631], ["F", "4e", 0.3653, 0.1487, 0.0508]], "relaxed_in": "r²SCAN", "starting_structure": "a calculated one from the Alexandria database"}, "ground_state": {"method": "r²SCAN", "program": "dft", "energy_above_hull_meV_per_atom": 50, "magnetic_order": "none"}, "notes_on_the_results": {"notes": ["Without the coupling, neither edge is a threefold level that lies clear of the other bands, so no split-off energy is given."]}, "run_times": {"this_property": ["r²SCAN+SOC single point with band energies (18 atoms, 36 k-points, with a search for the band edges over many further k-points): 14 s on 16 vCPUs (AMD EPYC)."]}}